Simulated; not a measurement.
{"formula": "NdIr5", "space_group": "P6/mmm", "property": "electric field gradients and quadrupole couplings", "method": {"name": "r²SCAN", "program": "our DFT code", "known_error": "These runs use's own PAW data, which differ from the ground state's."}, "notes": ["The gradients are for atoms at rest. Vzz is the tensor's principal value of largest size. A coupling is the size of eQVzz/h, for the isotope's tabulated quadrupole moment Q (Stone, IAEA, INDC(NDS)-0833, 2021). A site's number counts its element's sites in the structure's order.", "Spin–orbit coupling is left out, which can move the gradients at and beside Ir. In our tests it moved some heavy elements' by next to nothing, and Bi's in Bi₂Se₃ by over half.", "In our tests on five metals of lanthanides with 4f in the core, each relaxed in both codes, our DFT code's and VASP's gradients at atoms other than the lanthanide and Pt differed by up to a quarter, and small ones and their asymmetries by more.", "Any hyperfine field from the 4f moments of Nd is left out.", "The remaining notes are on the crystal's structure and ground state.", "Nd is calculated as trivalent, with its 4f electrons held in the core, so their moment and levels are left out. Its PAW file is pslibrary's, regenerated with an added f projector that was set by agreement with VASP.", "The ground state's values with spin–orbit coupling are our DFT code's without it, plus the changes that VASP finds in r²SCAN, since our DFT code can't add it with our PAW files that hold 4f electrons in the core."], "caution": "Some of these results are doubtful; see the notes after them.", "values": {"sites": {"Nd": {"Vzz_1e21_V_per_m2": null}, "Ir1": {"Vzz_1e21_V_per_m2": -16.1, "asymmetry": 0.0, "Vzz_axis": "along c", "isotope": "191Ir", "quadrupole_coupling_size_MHz": 318, "highest_NQR_line_MHz": 159}, "Ir2": {"Vzz_1e21_V_per_m2": 12.8, "asymmetry": 0.99, "isotope": "191Ir", "quadrupole_coupling_size_MHz": 253, "highest_NQR_line_MHz": 146}}}, "structure": {"cell": {"a": 5.314, "c": 4.306}, "sites": [["Nd", "1a", 0, 0, 0], ["Ir", "2c", "1/3", "2/3", 0], ["Ir", "3g", 0.5, 0, 0.5]], "relaxed_in": "r²SCAN", "starting_structure": "a measured one from the Crystallography Open Database"}, "ground_state": {"method": "r²SCAN", "program": "our DFT code", "energy_above_hull_meV_per_atom": 91, "magnetic_order_without_4f_moments": "none"}, "notes_on_the_results": {"notes": ["In 10²¹ V/m², Vzz comes out as +14.8 (asymmetry 0.00) at Nd. That isn't given as a value, since the 4f electrons are frozen as a round shell, which leaves out their own gradient.", "By Löwdin's projections in our DFT code, Ir1's d orbitals hold 7.96 electrons, and dxy + dx²−y² − (dxz + dyz)/2 − dz² is +0.32, with z along the axis of Vzz; Ir2's d orbitals hold 7.89 electrons, and dxy + dx²−y² − (dxz + dyz)/2 − dz² is −0.32, with z along the axis of Vzz. These counts move charge from anions to cations, so they compare only between sites with like neighbours, and to about 0.03 electron. A positive imbalance makes Vzz more positive, but uneven p orbitals, which aren't counted, often outweigh it.", "The gradient at Ir1 and Ir2 is less sure than the known error says.", "Where the asymmetry is near 1, Vzz's sign and axis say little."]}, "run_times": {"this_property": ["Our DFT code, r²SCAN single point with electric field gradients (6 atoms, 4,864 k-points): 43 s on 4 vCPUs (Intel Xeon).", "Our DFT code, r²SCAN single point with electric field gradients on a coarser k-mesh as a check (6 atoms, 2,160 k-points): 42 s on 4 vCPUs (Intel Xeon).", "Our DFT code, r²SCAN single point (6 atoms, 1,200 k-points): 14 s on 4 vCPUs (AMD EPYC).", "Together these used 6.6 vCPU-minutes."]}}